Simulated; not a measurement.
{"formula": "Cu3In2Cr4Se12", "space_group": "C2/m", "property": "magnetic ground state among collinear orders", "method": {"name": "r²SCAN", "program": "dft", "known_error": "On metals of V to Ni other than oxides and halides in our tests, it told rightly whether a magnet has a net moment or is an antiferromagnet in 82 of 96, made strong magnets' net moments 14% too large on average, and gave moments to 13 of 22 that have no magnetic order. Its competing phases and elements may have used any of our builds. Put on one zero, their energies agreed within 0.13 meV per atom in nine of ten, but about one magnetic run in fifty ended in another state."}, "notes": ["The moments are spins alone, and a site's is that within a sphere whose radius is about 0.4 of its atom's shortest bond.", "A label such as Cu1 counts that element's sites, in the structure's order.", "The polarisation is averaged over about 0.1 eV.", "Moments that are too large can reverse the polarisation's sign, as they do in iron.", "In our tests r²SCAN made most magnetic metals' net moments too large, a few by over half. A weak moment can be several times too large, and even a large one may not be real.", "Without a U, r²SCAN can turn an insulating sulfide or selenide with moments into a metal, as r²SCAN did GaV₄S₈ in our tests, though most such metals had no gap in HSE06 either."], "caution": "Some of these results are doubtful; see the notes after them.", "values": {"magnetic_order": "ferromagnetic", "kind_of_order_is_decided_in_this_method": false, "net_moment_μB_per_formula_unit": 9.84, "magnetisation_T": 0.26, "site_moments_μB": {"Cu1": -0.18, "Cu2": -0.18, "Cu3": -0.17, "In2": 0.03, "Cr1": 2.86, "Cr2": 2.89, "Cr3": 2.89, "Se1": -0.15, "Se2": -0.14, "Se3": -0.11, "Se4": -0.13, "Se5": -0.15, "Se6": -0.14, "Se7": -0.15, "Se8": -0.11, "Se9": -0.15}, "spin_polarisation_at_fermi_level_percent": 42, "list_of_orders": [{"order": "spins opposed in none of the Cr3–Cr3 pairs at 3.70 Å, none of the Cr1–Cr1 pairs at 3.71 Å, all of the Cr2–Cr3 pairs at 6.53 Å and none of the Cr1–Cr3 pairs at 6.62 Å", "energy_meV_per_magnetic_atom": -1.0}, {"order": "spins opposed in none of the Cr3–Cr3 pairs at 3.70 Å, none of the Cr1–Cr1 pairs at 3.71 Å, all of the Cr2–Cr3 pairs at 6.53 Å and all of the Cr1–Cr3 pairs at 6.62 Å", "energy_meV_per_magnetic_atom": -1.0}, {"order": "spins opposed in none of the Cr3–Cr3 pairs at 3.70 Å, none of the Cr1–Cr1 pairs at 3.71 Å, none of the Cr2–Cr3 pairs at 6.53 Å and all of the Cr1–Cr3 pairs at 6.62 Å", "energy_meV_per_magnetic_atom": -0.3}, {"order": "parallel spins", "energy_meV_per_magnetic_atom": 0}, {"order": "spins opposed in all of the Cr3–Cr3 pairs at 3.70 Å, none of the Cr1–Cr1 pairs at 3.71 Å, half of the Cr2–Cr3 pairs at 6.53 Å and half of the Cr1–Cr3 pairs at 6.62 Å", "energy_meV_per_magnetic_atom": 38}]}, "structure": {"cell": {"a": 12.949, "b": 7.415, "c": 18.691, "beta": 89.99}, "sites": [["Cu", "4i", 0.1658, 0, 0.2094], ["Cu", "4i", 0.1671, 0, 0.46], ["Cu", "4i", 0.4991, 0, 0.8698], ["In", "2a", 0, 0, 0], ["In", "2d", 0, 0.5, 0.5], ["In", "4i", 0.1709, 0, 0.8318], ["Cr", "4e", 0.25, 0.25, 0], ["Cr", "4i", 0.3332, 0, 0.6646], ["Cr", "8j", 0.0832, 0.2494, 0.6654], ["Se", "4i", 0.0055, 0, 0.7412], ["Se", "4i", 0.1669, 0, 0.5904], ["Se", "4i", 0.1759, 0, 0.0793], ["Se", "4i", 0.3308, 0, 0.9248], ["Se", "4i", 0.3374, 0, 0.4091], ["Se", "4i", 0.4986, 0, 0.7397], ["Se", "8j", 0.0808, 0.2548, 0.4089], ["Se", "8j", 0.0934, 0.2553, 0.9195], ["Se", "8j", 0.2484, 0.2441, 0.7389]], "relaxed_in": "r²SCAN", "starting_structure": "a calculated one from the Materials Project"}, "ground_state": {"method": "r²SCAN", "program": "dft", "energy_above_hull_meV_per_atom": 50}, "notes_on_the_results": {"notes": ["By their coarse meshes of k-points, the list's energies can be several meV off.", "The magnetic order is undecided, since the lowest states are too close to rank with confidence. One of them has a net moment of 5.0 μB per formula unit, and the values are for another.", "This is the lowest state found from 60 collinear starts. The list's distances and energies, per Cr, are from rougher runs with fewer k-points, on the structure relaxed from parallel spins. With the full k-points, and relaxed only where that promised a gain, the best other state (spins opposed in none of the Cr3–Cr3 pairs at 3.70 Å, none of Cr1–Cr1 at 3.71 Å, none of Cr2–Cr3 at 6.53 Å and all of Cr1–Cr3 at 6.62 Å) lies 0.4 meV per Cr higher. The list leaves out further states, from +0.5 up.", "The ground state's Fermi level lies about 0.6 eV below a gap of about 0.5 eV, with 6 holes between them for every 42 atoms. It isn't a half-metal: the minority spin has a gap of 0.79 eV, but the Fermi level lies 0.29 eV below it."]}}